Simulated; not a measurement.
{"property": "XPS core-level shifts at a defect", "host": "α-Al₂O₃", "formula": "Al2O3", "space_group": "R-3c", "defect": "an interstitial N", "symbol": "N_i(-1)", "charge": -1, "series": ["Core-level shifts of N in α-Al₂O₃", "Core-level shifts of the host's atoms around an interstitial guest in α-Al₂O₃"], "method": "Every value is calculated by DFT, and not measured, in the plane-wave PAW program VASP 6.6.1. The cell has 190 sites, on a lattice from r²SCAN in our DFT code, with one mean-value k-point, a cutoff of 410 eV and the PAW files Al_GW, N and O. The start is the lowest state of this charge in an earlier search of many sites, shapes and spins, in r²SCAN and HSE06. Its relaxation is in the meta-GGA r²SCAN, as a closed shell. That state's bonds, charges and core levels are used to choose at most three atoms, within 5.5 Å of the defect. On that structure, r²SCAN, the screened hybrid HSE06 and the GGA PBEsol give each one's binding energy as the difference of two total energies (ΔSCF), without and with a whole core hole. Its electron leaves the cell, the valence electrons relax, and the atoms and the other core electrons are held. The hole has no spin, and there is no spin–orbit coupling. Such an energy holds a constant of the PAW file, so only its shift is given, from a reference in the same supercell. Our own code aligns each cell with the perfect one by its far atoms' core levels, and takes out the potential of a charged defect's images, as Kumagai and Oba's point charges (Phys. Rev. B 89, 195205) in the crystal's calculated static permittivity. Bader charges are from critic2, with the smooth valence density summed in the whole density's basins, so they can differ from all-electron ones. The warm-ups start from neutral atoms' density, which in a charged cell draws a harmless warning from VASP's mixer (BRMIX).", "definitions": "A positive shift is to a higher binding energy. It's that between two peaks of one sample, with one Fermi level, in the limit of few defects. A defect that moves the Fermi level also moves all the peaks together, which isn't counted. A charged defect's own potential is counted, with no screening by free carriers or by a nearby defect of the other sign. The initial-state part is from the Kohn–Sham core level in the ground state, and the screening part is the rest, which is negative where the electrons screen the hole better than at the reference. The final state is the one that an SCF with a closed shell reached, and there are no satellites, widths or intensities. Few atoms lie beside a dilute defect, so a shift doesn't show that its peak could be seen. A small v is a vacancy.", "lab_check": "This method missed its lab check, whose mark was a mean miss of 25%. On 36 shifts of a host's atom with one or two known bonds changed, r²SCAN's mean miss was 0.63 eV, or 56% of the measured shifts' mean size (59% in HSE06 and 52% in PBEsol). Of the 34 that were measured at 0.3 eV or more, it gave 33 the right sign and 1 almost no shift, but it gave the smaller shift of Si–H in silicon the wrong sign. All are lines of O, C, Si, Ge or As, so no metal's line was checked, and none was measured at a lone defect in a bulk crystal. They are of the same bond at a surface, at an interface or in a film, where its strain, screening and charge differ. Our shift was too large in 13 of the 14 where our defect was charged (mostly O–H), and too small in 15 of the 22 where it was neutral. On 6 shifts between two forms of a guest, mostly in heavily doped or implanted samples, r²SCAN's mean miss was 2.55 eV (89%), with every sign right. Most of that miss is from two shifts in SiO₂ between forms of opposite charge, which it made about 2.5 times too large.", "known_error": "In our tests in r²SCAN, a cell about twice as large moved 35 shifts at 16 charged defects by a mean 0.02 eV (1.5% of their mean size) and at most 0.08, and 12 shifts at 6 neutral ones by a mean 0.04 eV (6%) and at most 0.15, at a deep defect in silicon. A cutoff of 600 eV with harder PAW files for the light elements moved 20 shifts by a mean 0.01 eV (0.7%). Like atoms' core levels in the perfect cells differ by up to 0.04 eV, and mostly by under 0.01, so a shift of under 0.1 eV means little. Searching 47 defects again, with three times the random moves, found a state that was over 0.1 eV lower at 5 of their 154 stable charges (3%), all in oxides.", "notes": ["In our tests on a few gas molecules, the frozen core of this PAW file for Al put two Al 2p shifts a mean 0.15 eV (12%) off all-electron ΔSCF's in PySCF."], "lines": [{"line": "N 1s", "atom": "N1", "which": "the defect's own N", "neighbours_in_r²SCAN": "1 O at 1.50 Å and 3 Al at 1.84 to 1.90 Å", "Bader_charge_in_r²SCAN_e": -1.36, "against": "the line of N_O(-1) in the same crystal", "shift_eV": {"r²SCAN": 2.03, "HSE06": 2.09, "PBEsol": 1.95}, "agreement_between_methods": "The three methods agree on the sign. They span 0.14 eV, or 7% of their mean size.", "parts_in_r²SCAN_eV": {"initial_state": 1.9, "screening": 0.13}, "alignment_and_images_included_in_r²SCAN_eV": 0.07, "reference_sites_in_r²SCAN": [{"neighbours": "4 Al at 1.82 to 1.89 Å", "Bader_charge_e": -2.32}]}, {"line": "O 1s", "atom": "O2", "which": "the O whose bonds the defect changes most, or one of several such, which is on or near a site of its own, 1.5 Å from the nearest part of the defect", "neighbours_in_r²SCAN": "1 N at 1.50 Å and 2 Al at 1.81 to 1.88 Å", "Bader_charge_in_r²SCAN_e": -1.12, "against": "the line of O in the perfect crystal", "shift_eV": {"r²SCAN": -0.81, "HSE06": -0.75, "PBEsol": -0.67}, "agreement_between_methods": "The three methods agree on the sign. They span 0.14 eV, or 19% of their mean size.", "parts_in_r²SCAN_eV": {"initial_state": -0.59, "screening": -0.22}, "alignment_and_images_included_in_r²SCAN_eV": -0.28, "reference_sites_in_r²SCAN": [{"neighbours": "4 Al at 1.86 to 1.97 Å", "Bader_charge_e": -1.67}]}, {"line": "Al 2p", "atom": "Al4", "which": "the Al whose bonds the defect changes most, or one of several such, which is on or near a site of its own, 1.9 Å from the nearest part of the defect", "neighbours_in_r²SCAN": "5 O at 1.86 to 2.04 Å and 1 N at 1.89 Å", "Bader_charge_in_r²SCAN_e": 2.49, "against": "the line of Al in the perfect crystal", "shift_eV": {"r²SCAN": -0.92, "HSE06": -0.91, "PBEsol": -0.9}, "agreement_between_methods": "The three methods agree on the sign. They span 0.02 eV, or 2% of their mean size.", "parts_in_r²SCAN_eV": {"initial_state": -0.81, "screening": -0.11}, "alignment_and_images_included_in_r²SCAN_eV": -0.27, "reference_sites_in_r²SCAN": [{"neighbours": "6 O at 1.86 to 1.97 Å", "Bader_charge_e": 2.51}]}], "structure_in_r²SCAN": {"shape": "One N lies 0.53 Å from a 4-fold site of O, with 1 O at 1.50 Å and 3 Al at 1.84 to 1.90 Å. Of the host's other atoms, these have drawn apart: Al–O from 1.97 to 2.65 Å.", "largest_force_eV_per_Å": 0.02, "triplet_above_the_closed_shell_at_this_structure_and_k_point_eV": 5.2, "nearest_and_most_shifted_atoms": {"columns": "atom, x, y and z (Å from the defect's middle), Bader charge (e), and initial-state shift (eV; Al 2p, N 1s and O 1s) from its own site in the perfect crystal, or for one of the defect's own atoms from its reference", "rows": ["N1 0.000 0.000 0.000 -1.36 +1.90", "O2 0.114 -0.999 -1.109 -1.12 -0.59", "Al3 -0.792 1.141 -1.203 +2.50 -0.74", "Al4 1.607 -0.284 0.963 +2.49 -0.81", "Al5 -0.736 -1.697 0.417 +2.51 -0.53", "O6 0.923 1.226 1.847 -1.67 -0.46", "Al7 1.654 -0.359 -1.801 +2.51 -0.48", "O8 -1.583 -0.432 1.917 -1.67 -0.86", "O9 0.708 -1.715 1.794 -1.68 -0.49", "O10 2.377 0.955 -0.409 -1.68 -0.50", "O11 -0.023 2.640 -0.400 -1.68 -0.44", "O12 -2.481 0.987 -0.414 -1.68 -0.50", "O13 0.701 1.067 -2.557 -1.67 -0.34", "O14 2.376 -1.579 -0.413 -1.67 -0.45", "O15 -2.424 -1.565 -0.377 -1.67 -0.36", "Al16 -0.762 1.057 2.624 +2.51 -0.33", "O17 -1.560 -0.144 -2.634 -1.67 -0.63", "O18 -0.008 -3.284 -0.365 -1.67 -0.60", "O19 1.036 -1.888 -2.776 -1.65 -0.82", "Al20 1.644 -3.093 -3.959 +2.50 -0.62"]}, "references": {"N_O(-1)": "One N lies on a 4-fold site of O, with 4 Al at 1.82 to 1.89 Å."}, "primitive_cell_Å": ["-4.7596 0.0000 0.0000", "2.3798 -4.1219 0.0000", "-2.3798 1.3740 4.3321"], "supercell_matrix": [[-2, -3, -1], [0, 2, -1], [3, 0, -1]], "nearest_image_Å": 12.7}, "run_times": ["r²SCAN relaxation in VASP, with core levels and a triplet's single point, 2 runs (190 to 191 atoms): 464 to 639 s each on 16 vCPUs (AMD EPYC).", "r²SCAN relaxation of the perfect cell in VASP, with core levels and Bader charges (190 atoms): 284 s on 16 vCPUs (AMD EPYC).", "r²SCAN single point in VASP, and its Bader charges in critic2, 3 runs (190 to 191 atoms): 181 to 298 s each on 16 vCPUs (AMD EPYC).", "r²SCAN single points without a core hole and with each, in VASP, from a semilocal warm-up, 4 runs (190 to 191 atoms): 305 to 707 s each on 16 vCPUs (AMD EPYC).", "HSE06 single point without a core hole, in VASP, from a semilocal warm-up, 3 runs (190 to 191 atoms): 892 to 1,062 s each on 16 vCPUs (AMD EPYC, Intel Xeon).", "HSE06 single point with a core hole, in VASP, from a semilocal warm-up, 6 runs (190 to 191 atoms): 662 to 1,133 s each on 16 vCPUs (AMD EPYC, Intel Xeon).", "PBEsol single points without a core hole and with each, in VASP, from a semilocal warm-up, 4 runs (190 to 191 atoms): 177 to 542 s each on 16 vCPUs (AMD EPYC).", "PBEsol single point without a core hole, in VASP, from a semilocal warm-up (190 atoms): 63 s on 16 vCPUs (Intel Xeon)."]}